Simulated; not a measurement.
{"series": "Mg adatoms at steps of Al", "what_changes": "the step", "about": "These values are gathered from the members' own records, and the series may have further members that aren't given here. A pair of members is compared in the methods that have both. The methods disagree on it if two put it in opposite orders, each by more than any stated margin, and it's otherwise too close to tell if one is within that margin. Signs are counted likewise. A percentage is null where the mean size is within the margin. Agreement between methods doesn't show that they're right.", "quantities": [{"quantity": "barrier for hopping along the step's foot, in eV", "methods_and_checks": ["Plane-wave PAW in the DFT code. Sites and paths were searched on a learned potential that was corrected to each member's first method, and were converged in every semilocal one, while any hybrid's values are single points. The steps lie only four to six rows apart, and wider terraces weren't tried. That, the slab's thinness and its k-mesh can each move a small value by a large part of itself. A barrier for hopping is the highest saddle on the lowest route that was found from the adatom's lowest site to a copy of it, less that site's energy. Against 5 measured barriers along steps, r²SCAN+rVV10's median error is 35% (0.27 eV), and against 10 measured Ehrlich–Schwoebel barriers it is 0.15 eV (120% of their mean size), with 0.68 eV the worst. PBEsol's are 39% and 136%, and RPBE's 30% and 98%. Always guessing the median measured value would err by 18% and 0.05 eV (44%), so both miss our marks. It was noticed afterwards that one measured descent probably counts from a trap at the step's brink. Counted so, r²SCAN+rVV10's median error falls to 0.10 eV (85%), which still misses. Real steps have kinks, at which descent can be easier."], "members": [{"member": "a B step (with a triangular microfacet) of Al(111)", "r²SCAN+rVV10": 0.29, "PBEsol": 0.254, "RPBE": 0.25}, {"member": "a close-packed step of Al(100)", "r²SCAN+rVV10": 0.22, "PBEsol": 0.193, "RPBE": 0.187}, {"member": "an A step (with a square microfacet) of Al(111)", "r²SCAN+rVV10": 0.236, "PBEsol": 0.195, "RPBE": 0.195}], "agreement": {"margin": 0.02, "all methods": {"on_each_member's_sign": {"agree": 3, "disagree": 0}, "on_each_pair's_order": {"agree": 2, "disagree": 0, "too_close_to_tell": 1}}, "PBEsol against r²SCAN+rVV10": {"on_each_member's_sign": {"agree": 3, "disagree": 0}, "on_each_pair's_order": {"agree": 2, "disagree": 0, "too_close_to_tell": 1}, "mean_difference": -0.0347, "mean_absolute_difference_as_percent_of_the_mean_size": 13.9, "mean_absolute_difference_in_changes_between_members_as_percent_of_their_mean_size": 20.0}, "RPBE against r²SCAN+rVV10": {"on_each_member's_sign": {"agree": 3, "disagree": 0}, "on_each_pair's_order": {"agree": 2, "disagree": 0, "too_close_to_tell": 1}, "mean_difference": -0.038, "mean_absolute_difference_as_percent_of_the_mean_size": 15.3, "mean_absolute_difference_in_changes_between_members_as_percent_of_their_mean_size": 11.4}}}, {"quantity": "Ehrlich–Schwoebel barrier, by a hop, in eV", "methods_and_checks": ["Plane-wave PAW in the DFT code. Sites and paths were searched on a learned potential that was corrected to each member's first method, and were converged in every semilocal one, while any hybrid's values are single points. The steps lie only four to six rows apart, and wider terraces weren't tried. That, the slab's thinness and its k-mesh can each move a small value by a large part of itself. An Ehrlich–Schwoebel barrier is the descent's saddle less that of the terrace's hop. Against 5 measured barriers along steps, r²SCAN+rVV10's median error is 35% (0.27 eV), and against 10 measured Ehrlich–Schwoebel barriers it is 0.15 eV (120% of their mean size), with 0.68 eV the worst. PBEsol's are 39% and 136%, and RPBE's 30% and 98%. Always guessing the median measured value would err by 18% and 0.05 eV (44%), so both miss our marks. It was noticed afterwards that one measured descent probably counts from a trap at the step's brink. Counted so, r²SCAN+rVV10's median error falls to 0.10 eV (85%), which still misses. Real steps have kinks, at which descent can be easier."], "members": [{"member": "a B step (with a triangular microfacet) of Al(111)", "r²SCAN+rVV10": 0.185, "PBEsol": 0.187, "RPBE": 0.092}, {"member": "a close-packed step of Al(100)", "r²SCAN+rVV10": 0.15, "PBEsol": 0.167, "RPBE": 0.095}, {"member": "an A step (with a square microfacet) of Al(111)", "r²SCAN+rVV10": 0.166, "PBEsol": 0.184, "RPBE": 0.118}], "agreement": {"margin": 0.02, "all methods": {"on_each_member's_sign": {"agree": 3, "disagree": 0}, "on_each_pair's_order": {"agree": 0, "disagree": 0, "too_close_to_tell": 3}}, "PBEsol against r²SCAN+rVV10": {"on_each_member's_sign": {"agree": 3, "disagree": 0}, "on_each_pair's_order": {"agree": 0, "disagree": 0, "too_close_to_tell": 3}, "mean_difference": 0.0123, "mean_absolute_difference_as_percent_of_the_mean_size": 7.4, "mean_absolute_difference_in_changes_between_members_as_percent_of_their_mean_size": 45.7}, "RPBE against r²SCAN+rVV10": {"on_each_member's_sign": {"agree": 3, "disagree": 0}, "on_each_pair's_order": {"agree": 0, "disagree": 0, "too_close_to_tell": 3}, "mean_difference": -0.0653, "mean_absolute_difference_as_percent_of_the_mean_size": 39.1, "mean_absolute_difference_in_changes_between_members_as_percent_of_their_mean_size": 128.6}}}, {"quantity": "Ehrlich–Schwoebel barrier, by exchange, in eV", "methods_and_checks": ["Plane-wave PAW in the DFT code. Sites and paths were searched on a learned potential that was corrected to each member's first method, and were converged in every semilocal one, while any hybrid's values are single points. The steps lie only four to six rows apart, and wider terraces weren't tried. That, the slab's thinness and its k-mesh can each move a small value by a large part of itself. An Ehrlich–Schwoebel barrier is the descent's saddle less that of the terrace's hop. Against 5 measured barriers along steps, r²SCAN+rVV10's median error is 35% (0.27 eV), and against 10 measured Ehrlich–Schwoebel barriers it is 0.15 eV (120% of their mean size), with 0.68 eV the worst. PBEsol's are 39% and 136%, and RPBE's 30% and 98%. Always guessing the median measured value would err by 18% and 0.05 eV (44%), so both miss our marks. It was noticed afterwards that one measured descent probably counts from a trap at the step's brink. Counted so, r²SCAN+rVV10's median error falls to 0.10 eV (85%), which still misses. Real steps have kinks, at which descent can be easier."], "members": [{"member": "a B step (with a triangular microfacet) of Al(111)", "r²SCAN+rVV10": 0.098, "PBEsol": 0.058, "RPBE": 0.057}, {"member": "a close-packed step of Al(100)", "r²SCAN+rVV10": 0.077, "PBEsol": 0.059, "RPBE": 0.024}, {"member": "an A step (with a square microfacet) of Al(111)", "r²SCAN+rVV10": 0.072, "PBEsol": 0.073, "RPBE": 0.041}], "agreement": {"margin": 0.02, "all methods": {"on_each_member's_sign": {"agree": 3, "disagree": 0}, "on_each_pair's_order": {"agree": 0, "disagree": 0, "too_close_to_tell": 3}}, "PBEsol against r²SCAN+rVV10": {"on_each_member's_sign": {"agree": 3, "disagree": 0}, "on_each_pair's_order": {"agree": 0, "disagree": 0, "too_close_to_tell": 3}, "mean_difference": -0.019, "mean_absolute_difference_as_percent_of_the_mean_size": 23.9, "mean_absolute_difference_in_changes_between_members_as_percent_of_their_mean_size": null}, "RPBE against r²SCAN+rVV10": {"on_each_member's_sign": {"agree": 3, "disagree": 0}, "on_each_pair's_order": {"agree": 1, "disagree": 0, "too_close_to_tell": 2}, "mean_difference": -0.0417, "mean_absolute_difference_as_percent_of_the_mean_size": 50.6, "mean_absolute_difference_in_changes_between_members_as_percent_of_their_mean_size": null}}}, {"quantity": "energy at the step's foot, from the terrace, in eV", "methods_and_checks": ["Plane-wave PAW in the DFT code. Sites and paths were searched on a learned potential that was corrected to each member's first method, and were converged in every semilocal one, while any hybrid's values are single points. The steps lie only four to six rows apart, and wider terraces weren't tried. That, the slab's thinness and its k-mesh can each move a small value by a large part of itself. It is negative where the step's foot binds the adatom more strongly than the terrace does. It wasn't checked against measurements."], "members": [{"member": "a B step (with a triangular microfacet) of Al(111)", "r²SCAN+rVV10": -0.671, "PBEsol": -0.647, "RPBE": -0.571}, {"member": "a close-packed step of Al(100)", "r²SCAN+rVV10": -0.291, "PBEsol": -0.291, "RPBE": -0.238}, {"member": "an A step (with a square microfacet) of Al(111)", "r²SCAN+rVV10": -0.785, "PBEsol": -0.705, "RPBE": -0.623}], "agreement": {"margin": 0.02, "all methods": {"on_each_member's_sign": {"agree": 3, "disagree": 0}, "on_each_pair's_order": {"agree": 3, "disagree": 0}}, "PBEsol against r²SCAN+rVV10": {"on_each_member's_sign": {"agree": 3, "disagree": 0}, "on_each_pair's_order": {"agree": 3, "disagree": 0}, "mean_difference": 0.0347, "mean_absolute_difference_as_percent_of_the_mean_size": 6.0, "mean_absolute_difference_in_changes_between_members_as_percent_of_their_mean_size": 16.2}, "RPBE against r²SCAN+rVV10": {"on_each_member's_sign": {"agree": 3, "disagree": 0}, "on_each_pair's_order": {"agree": 3, "disagree": 0}, "mean_difference": 0.105, "mean_absolute_difference_as_percent_of_the_mean_size": 18.0, "mean_absolute_difference_in_changes_between_members_as_percent_of_their_mean_size": 22.1}}}, {"quantity": "adsorption energy at the step's foot, in eV", "methods_and_checks": ["Plane-wave PAW in the DFT code. Sites and paths were searched on a learned potential that was corrected to each member's first method, and were converged in every semilocal one, while any hybrid's values are single points. The steps lie only four to six rows apart, and wider terraces weren't tried. That, the slab's thinness and its k-mesh can each move a small value by a large part of itself. An adsorption energy is from the clean slab and the free atom, and is negative where the atom binds. Against 26 measured adsorption energies of metal atoms, nearly all on metals, r²SCAN+rVV10's median error is 26% (0.53 eV; always guessing the measured median gives 15%), and it binds too strongly in 21. That misses our mark of 10%."], "members": [{"member": "a B step (with a triangular microfacet) of Al(111)", "r²SCAN+rVV10": -1.753, "PBEsol": -1.696, "RPBE": -1.251}, {"member": "a close-packed step of Al(100)", "r²SCAN+rVV10": -1.776, "PBEsol": -1.694, "RPBE": -1.258}, {"member": "an A step (with a square microfacet) of Al(111)", "r²SCAN+rVV10": -1.95, "PBEsol": -1.843, "RPBE": -1.389}], "agreement": {"margin": 0.02, "all methods": {"on_each_member's_sign": {"agree": 3, "disagree": 0}, "on_each_pair's_order": {"agree": 2, "disagree": 0, "too_close_to_tell": 1}}, "PBEsol against r²SCAN+rVV10": {"on_each_member's_sign": {"agree": 3, "disagree": 0}, "on_each_pair's_order": {"agree": 2, "disagree": 0, "too_close_to_tell": 1}, "mean_difference": 0.082, "mean_absolute_difference_as_percent_of_the_mean_size": 4.5, "mean_absolute_difference_in_changes_between_members_as_percent_of_their_mean_size": 25.4}, "RPBE against r²SCAN+rVV10": {"on_each_member's_sign": {"agree": 3, "disagree": 0}, "on_each_pair's_order": {"agree": 2, "disagree": 0, "too_close_to_tell": 1}, "mean_difference": 0.527, "mean_absolute_difference_as_percent_of_the_mean_size": 28.9, "mean_absolute_difference_in_changes_between_members_as_percent_of_their_mean_size": 29.9}}}]}